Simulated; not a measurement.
{"series": "On β-ZrF₄(100) with one added ZrF₄ unit, Si(CH₃)₃L hands one L to one Zr atom, and leaves with one of the surface's halogen atoms", "what_changes": "the ligand L", "about": "These values are gathered from the members' own records, and the series may have further members that aren't given here. A pair of members is compared in the methods that have both. The methods disagree on it if two put it in opposite orders, each by more than any stated margin, and it's otherwise too close to tell if one is within that margin. Signs are counted likewise. A percentage is null where the mean size is within the margin. Agreement between methods doesn't show that they're right.", "quantities": [{"quantity": "the barrier from the lowest earlier minimum on the surface to the saddle, in eV", "methods_and_checks": ["A model of a step in thermal atomic layer etching. Materials and reagents are varied systematically, so this pair needn't be a known or workable etch. A star marks what is bound to the surface. Each gas is the one written molecule, though some would condense or form dimers, as those of Al and Ga do strongly. Plane-wave PAW DFT on slabs in the DFT code, with no zero-point terms. A learned potential proposed the structures, r²SCAN+rVV10 converged them, and any other method is a single point on those. This sort missed our check against the temperatures at which chlorosilanes begin to exchange Cl for F on fluoride powders, which tests only an order. Over 14 cases, the path's highest point over the free reagent in r²SCAN+rVV10 put 16 of 22 like pairs (73%) in the measured order, where the mark was 75% and chance gives 50%. No other reagent or sort of surface was tested. Si(CH₃)₄, which doesn't react, lay above SiCl₄ on 5 of the 5 fluorides that have both values, where the mark was 5 of 6. No single step's measured barrier was found. RPBE has no dispersion term, so can put a state that dispersion binds, as it does a large adsorbed molecule, far too high. The methods' agreement is therefore also counted without it. A search with twice the effort and another seed led DFT to a highest saddle or a product over 0.1 eV lower in 8 of 28 repeated cases (by up to 1.19 eV), and to another sort of outcome in 3. On bare oxides alone, it found a lower one in 4 of 7. "], "members": [{"member": "CH₃", "note": "F* + Si(CH₃)₄ → CH₃* + SiF(CH₃)₃. Si goes to a terminal F of the same Zr atom. Its starting surface lies 0.1 eV above its lowest form. Its own record lists a doubt. It counts from the gas bound at another site.", "r²SCAN+rVV10": 1.63, "HSE06-D3(BJ)": 1.64, "rev-vdW-DF2": 1.54, "RPBE": 1.53, "ωB97M-V": 1.62}, {"member": "NMe₂", "note": "F* + Si(CH₃)₃(NMe₂) → NMe₂* + SiF(CH₃)₃. NMe₂ is dimethylamide. Si goes to a terminal F of the same Zr atom. Its starting surface lies 0.1 eV above its lowest form. Its own record lists a doubt. It counts from the gas bound at another site.", "r²SCAN+rVV10": 1.43, "HSE06-D3(BJ)": 1.37, "rev-vdW-DF2": 1.24, "RPBE": 1.12, "ωB97M-V": 1.51}], "agreement": {"margin": 0.03, "all methods but RPBE": {"on_each_member's_sign": {"agree": 2, "disagree": 0}, "on_each_pair's_order": {"agree": 1, "disagree": 0}}, "all methods": {"on_each_member's_sign": {"agree": 2, "disagree": 0}, "on_each_pair's_order": {"agree": 1, "disagree": 0}}, "HSE06-D3(BJ) against r²SCAN+rVV10": {"on_each_member's_sign": {"agree": 2, "disagree": 0}, "on_each_pair's_order": {"agree": 1, "disagree": 0}, "mean_difference": -0.025, "mean_absolute_difference_as_percent_of_the_mean_size": 2.3, "mean_absolute_difference_in_changes_between_members_as_percent_of_their_mean_size": 35.0}, "rev-vdW-DF2 against r²SCAN+rVV10": {"on_each_member's_sign": {"agree": 2, "disagree": 0}, "on_each_pair's_order": {"agree": 1, "disagree": 0}, "mean_difference": -0.14, "mean_absolute_difference_as_percent_of_the_mean_size": 9.2, "mean_absolute_difference_in_changes_between_members_as_percent_of_their_mean_size": 50.0}, "ωB97M-V against r²SCAN+rVV10": {"on_each_member's_sign": {"agree": 2, "disagree": 0}, "on_each_pair's_order": {"agree": 1, "disagree": 0}, "mean_difference": 0.035, "mean_absolute_difference_as_percent_of_the_mean_size": 2.9, "mean_absolute_difference_in_changes_between_members_as_percent_of_their_mean_size": 45.0}, "RPBE against r²SCAN+rVV10": {"on_each_member's_sign": {"agree": 2, "disagree": 0}, "on_each_pair's_order": {"agree": 1, "disagree": 0}, "mean_difference": -0.205, "mean_absolute_difference_as_percent_of_the_mean_size": 13.4, "mean_absolute_difference_in_changes_between_members_as_percent_of_their_mean_size": 105.0}}}, {"quantity": "the saddle's energy from the gas, in eV", "methods_and_checks": ["A model of a step in thermal atomic layer etching. Materials and reagents are varied systematically, so this pair needn't be a known or workable etch. A star marks what is bound to the surface. Each gas is the one written molecule, though some would condense or form dimers, as those of Al and Ga do strongly. Plane-wave PAW DFT on slabs in the DFT code, with no zero-point terms. A learned potential proposed the structures, r²SCAN+rVV10 converged them, and any other method is a single point on those. This sort missed our check against the temperatures at which chlorosilanes begin to exchange Cl for F on fluoride powders, which tests only an order. Over 14 cases, the path's highest point over the free reagent in r²SCAN+rVV10 put 16 of 22 like pairs (73%) in the measured order, where the mark was 75% and chance gives 50%. No other reagent or sort of surface was tested. Si(CH₃)₄, which doesn't react, lay above SiCl₄ on 5 of the 5 fluorides that have both values, where the mark was 5 of 6. No single step's measured barrier was found. RPBE has no dispersion term, so can put a state that dispersion binds, as it does a large adsorbed molecule, far too high. The methods' agreement is therefore also counted without it. A search with twice the effort and another seed led DFT to a highest saddle or a product over 0.1 eV lower in 8 of 28 repeated cases (by up to 1.19 eV), and to another sort of outcome in 3. On bare oxides alone, it found a lower one in 4 of 7. "], "members": [{"member": "CH₃", "note": "F* + Si(CH₃)₄ → CH₃* + SiF(CH₃)₃. Si goes to a terminal F of the same Zr atom. Its starting surface lies 0.1 eV above its lowest form. Its own record lists a doubt.", "r²SCAN+rVV10": 1.07, "HSE06-D3(BJ)": 1.08, "rev-vdW-DF2": 1.19, "RPBE": 2.1, "ωB97M-V": 1.09}, {"member": "NMe₂", "note": "F* + Si(CH₃)₃(NMe₂) → NMe₂* + SiF(CH₃)₃. NMe₂ is dimethylamide. Si goes to a terminal F of the same Zr atom. Its starting surface lies 0.1 eV above its lowest form. Its own record lists a doubt.", "r²SCAN+rVV10": -0.29, "HSE06-D3(BJ)": -0.17, "rev-vdW-DF2": -0.09, "RPBE": 0.96, "ωB97M-V": -0.22}], "agreement": {"margin": 0.03, "all methods but RPBE": {"on_each_member's_sign": {"agree": 2, "disagree": 0}, "on_each_pair's_order": {"agree": 1, "disagree": 0}}, "all methods": {"on_each_member's_sign": {"agree": 1, "disagree": 1}, "on_each_pair's_order": {"agree": 1, "disagree": 0}}, "HSE06-D3(BJ) against r²SCAN+rVV10": {"on_each_member's_sign": {"agree": 2, "disagree": 0}, "on_each_pair's_order": {"agree": 1, "disagree": 0}, "mean_difference": 0.065, "mean_absolute_difference_as_percent_of_the_mean_size": 9.6, "mean_absolute_difference_in_changes_between_members_as_percent_of_their_mean_size": 8.1}, "rev-vdW-DF2 against r²SCAN+rVV10": {"on_each_member's_sign": {"agree": 2, "disagree": 0}, "on_each_pair's_order": {"agree": 1, "disagree": 0}, "mean_difference": 0.16, "mean_absolute_difference_as_percent_of_the_mean_size": 23.5, "mean_absolute_difference_in_changes_between_members_as_percent_of_their_mean_size": 5.9}, "ωB97M-V against r²SCAN+rVV10": {"on_each_member's_sign": {"agree": 2, "disagree": 0}, "on_each_pair's_order": {"agree": 1, "disagree": 0}, "mean_difference": 0.045, "mean_absolute_difference_as_percent_of_the_mean_size": 6.6, "mean_absolute_difference_in_changes_between_members_as_percent_of_their_mean_size": 3.7}, "RPBE against r²SCAN+rVV10": {"on_each_member's_sign": {"agree": 1, "disagree": 1}, "on_each_pair's_order": {"agree": 1, "disagree": 0}, "mean_difference": 1.14, "mean_absolute_difference_as_percent_of_the_mean_size": 167.6, "mean_absolute_difference_in_changes_between_members_as_percent_of_their_mean_size": 16.2}}}, {"quantity": "the adsorption energy, in eV", "methods_and_checks": ["A model of a step in thermal atomic layer etching. Materials and reagents are varied systematically, so this pair needn't be a known or workable etch. A star marks what is bound to the surface. Each gas is the one written molecule, though some would condense or form dimers, as those of Al and Ga do strongly. Plane-wave PAW DFT on slabs in the DFT code, with no zero-point terms. A learned potential proposed the structures, r²SCAN+rVV10 converged them, and any other method is a single point on those. This sort missed our check against the temperatures at which chlorosilanes begin to exchange Cl for F on fluoride powders, which tests only an order. Over 14 cases, the path's highest point over the free reagent in r²SCAN+rVV10 put 16 of 22 like pairs (73%) in the measured order, where the mark was 75% and chance gives 50%. No other reagent or sort of surface was tested. Si(CH₃)₄, which doesn't react, lay above SiCl₄ on 5 of the 5 fluorides that have both values, where the mark was 5 of 6. No single step's measured barrier was found. RPBE has no dispersion term, so can put a state that dispersion binds, as it does a large adsorbed molecule, far too high. The methods' agreement is therefore also counted without it. A search with twice the effort and another seed led DFT to a highest saddle or a product over 0.1 eV lower in 8 of 28 repeated cases (by up to 1.19 eV), and to another sort of outcome in 3. On bare oxides alone, it found a lower one in 4 of 7. "], "members": [{"member": "CH₃", "note": "F* + Si(CH₃)₄ → CH₃* + SiF(CH₃)₃. Its starting surface lies 0.1 eV above its lowest form. Its own record lists a doubt.", "r²SCAN+rVV10": -0.56, "HSE06-D3(BJ)": -0.55, "rev-vdW-DF2": -0.35, "RPBE": 0.58, "ωB97M-V": -0.54}, {"member": "NMe₂", "note": "F* + Si(CH₃)₃(NMe₂) → NMe₂* + SiF(CH₃)₃. NMe₂ is dimethylamide. Its starting surface lies 0.1 eV above its lowest form. Its own record lists a doubt.", "r²SCAN+rVV10": -1.71, "HSE06-D3(BJ)": -1.54, "rev-vdW-DF2": -1.33, "RPBE": 0.4, "ωB97M-V": -1.73}], "agreement": {"margin": 0.03, "all methods but RPBE": {"on_each_member's_sign": {"agree": 2, "disagree": 0}, "on_each_pair's_order": {"agree": 1, "disagree": 0}}, "all methods": {"on_each_member's_sign": {"agree": 0, "disagree": 2}, "on_each_pair's_order": {"agree": 1, "disagree": 0}}, "HSE06-D3(BJ) against r²SCAN+rVV10": {"on_each_member's_sign": {"agree": 2, "disagree": 0}, "on_each_pair's_order": {"agree": 1, "disagree": 0}, "mean_difference": 0.09, "mean_absolute_difference_as_percent_of_the_mean_size": 7.9, "mean_absolute_difference_in_changes_between_members_as_percent_of_their_mean_size": 13.9}, "rev-vdW-DF2 against r²SCAN+rVV10": {"on_each_member's_sign": {"agree": 2, "disagree": 0}, "on_each_pair's_order": {"agree": 1, "disagree": 0}, "mean_difference": 0.295, "mean_absolute_difference_as_percent_of_the_mean_size": 26.0, "mean_absolute_difference_in_changes_between_members_as_percent_of_their_mean_size": 14.8}, "ωB97M-V against r²SCAN+rVV10": {"on_each_member's_sign": {"agree": 2, "disagree": 0}, "on_each_pair's_order": {"agree": 1, "disagree": 0}, "mean_difference": 0.0, "mean_absolute_difference_as_percent_of_the_mean_size": 1.8, "mean_absolute_difference_in_changes_between_members_as_percent_of_their_mean_size": 3.5}, "RPBE against r²SCAN+rVV10": {"on_each_member's_sign": {"agree": 0, "disagree": 2}, "on_each_pair's_order": {"agree": 1, "disagree": 0}, "mean_difference": 1.62, "mean_absolute_difference_as_percent_of_the_mean_size": 143.2, "mean_absolute_difference_in_changes_between_members_as_percent_of_their_mean_size": 84.3}}}, {"quantity": "the reaction energy, in eV", "methods_and_checks": ["A model of a step in thermal atomic layer etching. Materials and reagents are varied systematically, so this pair needn't be a known or workable etch. A star marks what is bound to the surface. Each gas is the one written molecule, though some would condense or form dimers, as those of Al and Ga do strongly. Plane-wave PAW DFT on slabs in the DFT code, with no zero-point terms. A learned potential proposed the structures, r²SCAN+rVV10 converged them, and any other method is a single point on those. This sort missed our check against the temperatures at which chlorosilanes begin to exchange Cl for F on fluoride powders, which tests only an order. Over 14 cases, the path's highest point over the free reagent in r²SCAN+rVV10 put 16 of 22 like pairs (73%) in the measured order, where the mark was 75% and chance gives 50%. No other reagent or sort of surface was tested. Si(CH₃)₄, which doesn't react, lay above SiCl₄ on 5 of the 5 fluorides that have both values, where the mark was 5 of 6. No single step's measured barrier was found. RPBE has no dispersion term, so can put a state that dispersion binds, as it does a large adsorbed molecule, far too high. The methods' agreement is therefore also counted without it. A search with twice the effort and another seed led DFT to a highest saddle or a product over 0.1 eV lower in 8 of 28 repeated cases (by up to 1.19 eV), and to another sort of outcome in 3. On bare oxides alone, it found a lower one in 4 of 7. "], "members": [{"member": "CH₃", "note": "F* + Si(CH₃)₄ → CH₃* + SiF(CH₃)₃. The surfaces before and after are each in the lowest form that was found with the ligand on that atom, and not the path's own. Any moves count from a rebuilt surface, 0.06 eV below the prepared one in r²SCAN+rVV10, in which the Zr atom has 6 F as neighbours. r²SCAN+rVV10 chose those forms, and in rev-vdW-DF2, RPBE and HSE06-D3(BJ) the path's own starting surface is lower. Its own record lists a doubt.", "r²SCAN+rVV10": 0.77, "rev-vdW-DF2": 0.65, "RPBE": 0.15, "HSE06-D3(BJ)": 0.59, "ωB97M-V": 0.81}, {"member": "NMe₂", "note": "F* + Si(CH₃)₃(NMe₂) → NMe₂* + SiF(CH₃)₃. NMe₂ is dimethylamide. The surfaces before and after are each in the lowest form that was found with the ligand on that atom, and not the path's own. In that form the metal atom has moved by 2.2 Å, and the value includes that. Any moves count from a rebuilt surface, 0.06 eV below the prepared one in r²SCAN+rVV10, in which the Zr atom has 6 F as neighbours. r²SCAN+rVV10 chose those forms, and in rev-vdW-DF2, RPBE and HSE06-D3(BJ) the path's own starting surface is lower. Its own record lists a doubt.", "r²SCAN+rVV10": -0.56, "rev-vdW-DF2": -0.7, "RPBE": -0.99, "HSE06-D3(BJ)": -0.75, "ωB97M-V": -0.41}], "agreement": {"margin": 0.03, "all methods but RPBE": {"on_each_member's_sign": {"agree": 2, "disagree": 0}, "on_each_pair's_order": {"agree": 1, "disagree": 0}}, "all methods": {"on_each_member's_sign": {"agree": 2, "disagree": 0}, "on_each_pair's_order": {"agree": 1, "disagree": 0}}, "rev-vdW-DF2 against r²SCAN+rVV10": {"on_each_member's_sign": {"agree": 2, "disagree": 0}, "on_each_pair's_order": {"agree": 1, "disagree": 0}, "mean_difference": -0.13, "mean_absolute_difference_as_percent_of_the_mean_size": 19.5, "mean_absolute_difference_in_changes_between_members_as_percent_of_their_mean_size": 1.5}, "HSE06-D3(BJ) against r²SCAN+rVV10": {"on_each_member's_sign": {"agree": 2, "disagree": 0}, "on_each_pair's_order": {"agree": 1, "disagree": 0}, "mean_difference": -0.185, "mean_absolute_difference_as_percent_of_the_mean_size": 27.8, "mean_absolute_difference_in_changes_between_members_as_percent_of_their_mean_size": 0.8}, "ωB97M-V against r²SCAN+rVV10": {"on_each_member's_sign": {"agree": 2, "disagree": 0}, "on_each_pair's_order": {"agree": 1, "disagree": 0}, "mean_difference": 0.095, "mean_absolute_difference_as_percent_of_the_mean_size": 14.3, "mean_absolute_difference_in_changes_between_members_as_percent_of_their_mean_size": 8.3}, "RPBE against r²SCAN+rVV10": {"on_each_member's_sign": {"agree": 2, "disagree": 0}, "on_each_pair's_order": {"agree": 1, "disagree": 0}, "mean_difference": -0.525, "mean_absolute_difference_as_percent_of_the_mean_size": 78.9, "mean_absolute_difference_in_changes_between_members_as_percent_of_their_mean_size": 14.3}}}]}